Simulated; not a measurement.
{"formula": "Rh2VGe", "space_group": "Cmcm", "property": "magnetocrystalline anisotropy and orbital moments", "method": {"name": "r²SCAN with spin–orbit coupling, in the projected form, by second variation, summed by tetrahedra", "program": "dft", "known_error": "On 20 ferromagnetic metals in our tests, given their measured structures and orders, it had the measured easy direction for 16 and the anisotropy constant within a factor of two for 10, but another order can reverse its sign. r²SCAN has no unique form for spins that can tilt. On 60 random magnets with small cells, in the DFT code but with smearing, older PAW data and coarser k-meshes, the spin–orbit part in its multicollinear form, which we trust less, differed from the projected form's by a median of 21%, and had the other sign for 6. In the projected form, second variation came within 10% of self-consistent runs for 56 of the 58 of those that had both."}, "notes": ["The anisotropy is for 0 K, and includes the dipolar energy. We haven't tested the orbital moments against measurements.", "The remaining notes are on the crystal's structure and ground state.", "r²SCAN can give a metal moments that are too large, or that the real one lacks, and can choose the wrong order."], "values": {"anisotropy_constant_MJ_per_m3": 0.49, "anisotropy_energy_meV_per_magnetic_atom": 0.17, "easy_axis": "c", "hard_axis": "a", "direction_is_clear_of_the_k_point_error": true, "orbital_moments_μB": {"spins along c": {"Rh": 0.005, "V": -0.008}, "spins along b": {"Rh": 0.003, "V": 0.001}}}, "structure": {"cell": {"a": 2.87, "b": 10.916, "c": 7.164}, "sites": [["Rh", "8f", 0, 0.1236, 0.0475], ["V", "4c", 0, 0.473, 0.25], ["Ge", "4c", 0, 0.7584, 0.25]], "relaxed_in": "r²SCAN", "starting_structure": "a calculated one from the Alexandria database"}, "ground_state": {"method": "r²SCAN", "program": "dft", "energy_above_hull_meV_per_atom": 31, "magnetic_order": "antiferromagnetic"}, "notes_on_the_results": {"notes": ["In the calculated order, spins are parallel out to 2.87 Å, and opposed in all of the V–V pairs at 3.63 Å and in all at 4.63 Å. The real crystal's pattern can be another.", "Spin–orbit coupling is added to the collinear state by second variation. In r²SCAN the spin moments within atomic spheres are Rh ±0.07, V ±1.44 μB.", "The easiest direction is c. Spins along b cost 0.170 meV per magnetic atom more, and along a, the hardest, 0.219. The barrier between the first two is K = 0.49 MJ/m³, to within about 0.02 from the k-points and how they are summed.", "In meV per magnetic atom, the energy along b less that along c is made of +0.193 from spin–orbit coupling in second variation with smearing, −0.016 from removing the smearing and −0.007 from the dipolar fields between the atoms (without a sample's shape). Half the change in each element's spin–orbit energy is Rh +0.154, V +0.015, Ge +0.011. That splits what two elements cause together equally between them, and would add up to the first part if second order were exact.", "Orbital moments are means over a site's atoms, projected on orthogonalised (Löwdin) atomic orbitals, in second variation, and positive where parallel to the atom's spin.", "The dipolar part is summed over the spin density of the run without spin–orbit coupling. It leaves out each atom's field on itself, taking an atom to be all the points that lie nearest to it. With touching spheres as the atoms, it would be −0.008 meV per magnetic atom, in place of −0.007.", "In its projected form, r²SCAN sees the spin density only along the direction that is being tested, so a tilt of the spins away from that direction has no exchange field.", "The finest k-mesh has 1,600 points. The directions' energies are summed on it by tetrahedra, which have no smearing but converge more slowly with the k-mesh. The density, the spin and orbital moments and the elements' shares have a Gaussian smearing of 0.1 eV. The PAW data and the cutoff, of 495 eV, are the defaults of the DFT code.", "The remaining notes are on the crystal's structure and ground state.", "The crystal lies 31 meV per atom above another structure of this formula, one built by analogy in space group I4/mmm."]}, "run_times": {"this_property": ["r²SCAN single point (16 atoms, 200 k-points, spin-polarised): 24 s on 8 vCPUs (Intel Xeon).", "NumPy and SciPy, dipolar sum over the spin density: 4 s on 8 vCPUs (Intel Xeon).", "r²SCAN single point with force-theorem magnetic anisotropy, continued from the converged state (16 atoms, 200 k-points, 1,600-point k-mesh for the non-self-consistent bands, spin-polarised): 8.7 min on 8 vCPUs (Intel Xeon).", "Together these used 73 vCPU-minutes."]}}